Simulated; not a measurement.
{"series": "added N, on bare Ge(100), with buckled dimers (p(2×2))", "what_changes": "the coverage", "about": "These values are gathered from the members' own records, and the series may have further members that aren't given here. A pair of members is compared in the methods that have both. The methods disagree on it if two put it in opposite orders, each by more than any stated margin, and it's otherwise too close to tell if one is within that margin. Signs are counted likewise. A percentage is null where the mean size is within the margin. Agreement between methods doesn't show that they're right.", "quantities": [{"quantity": "the mean energy of 1/2 N₂(g) → N(surface), in eV", "methods_and_checks": ["r²SCAN+rVV10, on the lowest structures that a search on learned potentials and DFT's relaxations found. A mean or a change counts from the starting surface. RPBE, rev-vdW-DF2 and HSE06 are single points on the r²SCAN+rVV10 structures and lattice, and of those only rev-vdW-DF2 has dispersion. The cell keeps the untreated lattice, so a modified layer can be strained. Energies have no zero-point, thermal or spin–orbit terms, and none is a barrier. Against measurements, r²SCAN+rVV10 overbound atoms on metals by a mean 12% of their bonds (28% for halogens), where RPBE erred by 5%, and its shifts of levels were off by 38%. Both missed our marks. No binding energy was checked on a semiconductor."], "members": [{"member": "1.6 per nm², or 1/4 for each (1×1) cell of the unreconstructed face", "note": "Back bonds broken in the cell: 3. Added atoms that lie beneath a neighbour: 1. Atoms other than H, N, O, S and halogens that lie over 1.2 Å from the starting places that they best match: 1 Ge (up to 1.2 Å).", "r²SCAN+rVV10": 0.2, "RPBE": 0.59, "rev-vdW-DF2": 0.23, "HSE06": 0.43}, {"member": "3.1 per nm², or 1/2 for each (1×1) cell of the unreconstructed face", "note": "Back bonds broken in the cell: 7. Added atoms that lie beneath a neighbour: 4. Atoms other than H, N, O, S and halogens that lie over 1.2 Å from the starting places that they best match: 1 Ge (up to 1.7 Å; 1 lifted by over 1.5 Å, and at most 1.5).", "r²SCAN+rVV10": 0.11, "RPBE": 0.48, "rev-vdW-DF2": 0.15, "HSE06": 0.32}, {"member": "6.3 per nm², or 1 for each (1×1) cell of the unreconstructed face", "note": "Back bonds broken in the cell: 17. Added atoms that lie beneath a neighbour: 8. Atoms other than H, N, O, S and halogens that lie over 1.2 Å from the starting places that they best match: 9 Ge (up to 3.7 Å; 1 lifted by over 1.5 Å, and at most 1.6). With so many moved, another matching of the atoms could give far fewer broken and new bonds. New bonds among the surface's own atoms: 5 Ge–Ge.", "r²SCAN+rVV10": 0.11, "RPBE": 0.57, "rev-vdW-DF2": 0.2, "HSE06": 0.33}, {"member": "9.4 per nm², or 3/2 for each (1×1) cell of the unreconstructed face", "note": "Back bonds broken in the cell: 22. Added atoms that lie beneath a neighbour: 10. Atoms other than H, N, O, S and halogens that lie over 1.2 Å from the starting places that they best match: 9 Ge (up to 4.2 Å; 2 lifted by over 1.5 Å, and at most 2.4). With so many moved, another matching of the atoms could give far fewer broken and new bonds. New bonds among the surface's own atoms: 4 Ge–Ge.", "r²SCAN+rVV10": 0.05, "RPBE": 0.53, "rev-vdW-DF2": 0.18, "HSE06": 0.24}, {"member": "12.5 per nm², or 2 for each (1×1) cell of the unreconstructed face", "note": "Back bonds broken in the cell: 28. Added atoms that lie beneath a neighbour: 16. Atoms other than H, N, O, S and halogens that lie over 1.2 Å from the starting places that they best match: 10 Ge (up to 3.3 Å; 2 lifted by over 1.5 Å, and at most 2.6). With so many moved, another matching of the atoms could give far fewer broken and new bonds. New bonds among the surface's own atoms: 2 Ge–Ge.", "r²SCAN+rVV10": -0.01, "RPBE": 0.46, "rev-vdW-DF2": 0.1, "HSE06": 0.19}], "agreement": {"margin": 0.03, "all methods": {"on_each_member's_sign": {"agree": 4, "disagree": 0, "too_close_to_tell": 1}, "on_each_pair's_order": {"agree": 5, "disagree": 1, "too_close_to_tell": 4}}, "RPBE against r²SCAN+rVV10": {"on_each_member's_sign": {"agree": 4, "disagree": 0, "too_close_to_tell": 1}, "on_each_pair's_order": {"agree": 6, "disagree": 1, "too_close_to_tell": 3}, "mean_difference": 0.434, "mean_absolute_difference_as_percent_of_the_mean_size": 452.1, "mean_absolute_difference_in_changes_between_members_as_percent_of_their_mean_size": 62.5}, "rev-vdW-DF2 against r²SCAN+rVV10": {"on_each_member's_sign": {"agree": 4, "disagree": 0, "too_close_to_tell": 1}, "on_each_pair's_order": {"agree": 6, "disagree": 0, "too_close_to_tell": 4}, "mean_difference": 0.08, "mean_absolute_difference_as_percent_of_the_mean_size": 83.3, "mean_absolute_difference_in_changes_between_members_as_percent_of_their_mean_size": 56.2}, "HSE06 against r²SCAN+rVV10": {"on_each_member's_sign": {"agree": 4, "disagree": 0, "too_close_to_tell": 1}, "on_each_pair's_order": {"agree": 9, "disagree": 0, "too_close_to_tell": 1}, "mean_difference": 0.21, "mean_absolute_difference_as_percent_of_the_mean_size": 218.8, "mean_absolute_difference_in_changes_between_members_as_percent_of_their_mean_size": 20.8}}}, {"quantity": "the rise of the vacuum level over the slab's inside, in eV", "methods_and_checks": ["r²SCAN+rVV10, on the lowest structures that a search on learned potentials and DFT's relaxations found. A mean or a change counts from the starting surface. RPBE, rev-vdW-DF2 and HSE06 are single points on the r²SCAN+rVV10 structures and lattice, and of those only rev-vdW-DF2 has dispersion. The cell keeps the untreated lattice, so a modified layer can be strained. Energies have no zero-point, thermal or spin–orbit terms, and none is a barrier. Against measurements, r²SCAN+rVV10 overbound atoms on metals by a mean 12% of their bonds (28% for halogens), where RPBE erred by 5%, and its shifts of levels were off by 38%. Both missed our marks. No binding energy was checked on a semiconductor. A rebuilt layer's shift of levels depends on the structure that its search ended in, which all the methods share. In 76 such layers a second search moved it by a mean 22% (0.24 eV) in r²SCAN+rVV10, and by up to 2 eV, with a change of sign. It moved 78 plain overlayers' shifts by a mean 4%, and seven of those by 0.05 to 0.5 eV."], "members": [{"member": "1.6 per nm², or 1/4 for each (1×1) cell of the unreconstructed face", "r²SCAN+rVV10": -0.04, "RPBE": -0.03, "rev-vdW-DF2": -0.01, "HSE06": -0.04}, {"member": "3.1 per nm², or 1/2 for each (1×1) cell of the unreconstructed face", "r²SCAN+rVV10": -0.06, "RPBE": -0.05, "rev-vdW-DF2": -0.03, "HSE06": -0.06}, {"member": "6.3 per nm², or 1 for each (1×1) cell of the unreconstructed face", "r²SCAN+rVV10": 0.07, "RPBE": 0.09, "rev-vdW-DF2": 0.11, "HSE06": 0.08}, {"member": "9.4 per nm², or 3/2 for each (1×1) cell of the unreconstructed face", "r²SCAN+rVV10": -0.11, "RPBE": -0.08, "rev-vdW-DF2": -0.03, "HSE06": -0.11}, {"member": "12.5 per nm², or 2 for each (1×1) cell of the unreconstructed face", "r²SCAN+rVV10": 0.05, "RPBE": 0.05, "rev-vdW-DF2": 0.07, "HSE06": 0.08}], "agreement": {"margin": 0.03, "all methods": {"on_each_member's_sign": {"agree": 2, "disagree": 0, "too_close_to_tell": 3}, "on_each_pair's_order": {"agree": 6, "disagree": 0, "too_close_to_tell": 4}}, "RPBE against r²SCAN+rVV10": {"on_each_member's_sign": {"agree": 4, "disagree": 0, "too_close_to_tell": 1}, "on_each_pair's_order": {"agree": 7, "disagree": 0, "too_close_to_tell": 3}, "mean_difference": 0.014, "mean_absolute_difference_as_percent_of_the_mean_size": 21.2, "mean_absolute_difference_in_changes_between_members_as_percent_of_their_mean_size": 14.9}, "rev-vdW-DF2 against r²SCAN+rVV10": {"on_each_member's_sign": {"agree": 2, "disagree": 0, "too_close_to_tell": 3}, "on_each_pair's_order": {"agree": 6, "disagree": 0, "too_close_to_tell": 4}, "mean_difference": 0.04, "mean_absolute_difference_as_percent_of_the_mean_size": 60.6, "mean_absolute_difference_in_changes_between_members_as_percent_of_their_mean_size": 27.7}, "HSE06 against r²SCAN+rVV10": {"on_each_member's_sign": {"agree": 5, "disagree": 0}, "on_each_pair's_order": {"agree": 8, "disagree": 0, "too_close_to_tell": 2}, "mean_difference": 0.008, "mean_absolute_difference_as_percent_of_the_mean_size": 12.1, "mean_absolute_difference_in_changes_between_members_as_percent_of_their_mean_size": 14.9}}}, {"quantity": "the energy to take off Ge(g), in eV", "methods_and_checks": ["r²SCAN+rVV10. Each value is one local removal from the lowest structure that a search found, with ligands from within 5 Å. What stays behind was only relaxed, so a value is an upper bound, and can jump by several eV between members with the atom that was within reach and how well its hole heals. All the methods share those structures, so their agreement doesn't make such a jump a trend in etching. None has been checked against a measurement. RPBE, rev-vdW-DF2 and HSE06 are single points on the r²SCAN+rVV10 structures and lattice, and of those only rev-vdW-DF2 has dispersion. The cell keeps the untreated lattice, so a modified layer can be strained. Energies have no zero-point, thermal or spin–orbit terms, and none is a barrier."], "members": [{"member": "1.6 per nm², or 1/4 for each (1×1) cell of the unreconstructed face", "note": "Bonds cut: 3 Ge–Ge.", "r²SCAN+rVV10": 4.78, "RPBE": 3.78, "rev-vdW-DF2": 4.32, "HSE06": 4.47}, {"member": "3.1 per nm², or 1/2 for each (1×1) cell of the unreconstructed face", "note": "Bonds cut: 2 Ge–Ge and 1 Ge–N.", "r²SCAN+rVV10": 4.92, "RPBE": 4.04, "rev-vdW-DF2": 4.56, "HSE06": 4.62}, {"member": "6.3 per nm², or 1 for each (1×1) cell of the unreconstructed face", "note": "Bonds cut: 3 Ge–Ge.", "r²SCAN+rVV10": 4.5, "RPBE": 3.67, "rev-vdW-DF2": 4.11, "HSE06": 4.21}, {"member": "9.4 per nm², or 3/2 for each (1×1) cell of the unreconstructed face", "note": "Bonds cut: 1 Ge–Ge and 2 Ge–N. With the rest in its lowest known form it would be 5.95 eV in r²SCAN+rVV10.", "r²SCAN+rVV10": 6.1, "RPBE": 4.91, "rev-vdW-DF2": 5.41, "HSE06": 6.08}, {"member": "12.5 per nm², or 2 for each (1×1) cell of the unreconstructed face", "note": "Bonds cut: 2 Ge–N.", "r²SCAN+rVV10": 4.53, "RPBE": 4.16, "rev-vdW-DF2": 4.77, "HSE06": 4.13}], "agreement": {"margin": 0.03, "all methods": {"on_each_member's_sign": {"agree": 5, "disagree": 0}, "on_each_pair's_order": {"agree": 7, "disagree": 3}}, "RPBE against r²SCAN+rVV10": {"on_each_member's_sign": {"agree": 5, "disagree": 0}, "on_each_pair's_order": {"agree": 7, "disagree": 2, "too_close_to_tell": 1}, "mean_difference": -0.854, "mean_absolute_difference_as_percent_of_the_mean_size": 17.2, "mean_absolute_difference_in_changes_between_members_as_percent_of_their_mean_size": 50.4}, "rev-vdW-DF2 against r²SCAN+rVV10": {"on_each_member's_sign": {"agree": 5, "disagree": 0}, "on_each_pair's_order": {"agree": 7, "disagree": 2, "too_close_to_tell": 1}, "mean_difference": -0.332, "mean_absolute_difference_as_percent_of_the_mean_size": 8.6, "mean_absolute_difference_in_changes_between_members_as_percent_of_their_mean_size": 54.6}, "HSE06 against r²SCAN+rVV10": {"on_each_member's_sign": {"agree": 5, "disagree": 0}, "on_each_pair's_order": {"agree": 9, "disagree": 0, "too_close_to_tell": 1}, "mean_difference": -0.264, "mean_absolute_difference_as_percent_of_the_mean_size": 5.3, "mean_absolute_difference_in_changes_between_members_as_percent_of_their_mean_size": 21.7}}}]}